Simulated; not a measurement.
{"material": "amorphous Zn₀.₉Hf₀.₁O₀.₆₇N₀.₂₉ on Si", "family": "amorphous insulators on silicon, germanium and other cubic channels", "design": {"channel": "Si", "host": "Zn", "guest": "Hf", "share": 0.1, "nitrogen": 0.3}, "what": "one periodic stack of amorphous Zn₀.₉Hf₀.₁O₀.₆₇N₀.₂₉ and Si(001), with two interfaces", "formula": "Hf8Zn73N28O63Si88", "method": "A stack is periodic, with two abrupt interfaces on Si(001), and has no native oxide, interlayer, hydrogen or fixed charge. The insulator has just enough extra anions to take the electrons of the faces' cut bonds. The insulator was melted and quenched between the faces by the learned potential PET-MAD, with every mass set to 25 u, under restraints that keep the channel whole, its back bonds free of anions, the anions apart and the film unpolarised. Then r²SCAN relaxed it for up to about eight steps at one k-point, with the channel's inner planes held, and lined up the two sides by the potentials at their atoms. The insulator's edges are medians over 6 cells of the glass alone, which PET-MAD quenched and r²SCAN relaxed. They are from PBE0 with 1/ε∞ of exact exchange, in one snapshot of PET-MAD's zero-point and 300 K vibrations. The channel's edges are HSE06's at r²SCAN's lattice, with the valence edge raised as spin–orbit coupling raises r²SCAN's. The code is our DFT code, but for the channel's lattice and spin–orbit shift and the glass's ε∞, which are VASP's.", "check_against_measurements": {"summary": "This method failed its check, against internal photoemission from one group on 12 channels and photoemission from seven groups on silicon. Between channels, a change in the insulator's conduction edge over the channel's valence edge was 0.68 eV off (root mean square), where 0.5 was allowed and predicting no change gives 0.70. A change of insulator was 0.69 eV off for electrons, against 0.64, and 0.87 for holes, against 0.92. Without silica, both were about twice as far off as predicting no change. Against internal photoemission, the conduction edges of insulators other than silica lay 0.5 eV too low on silicon, on average, and 0.5 eV too high on germanium. Barriers for holes were 0.7 eV too high on average, and Al₂O₃'s and HfO₂'s on silicon 0.9 to 2.3 eV too high. Nine of the alloy channels weren't compared, SiGe among them. The channel's gap, which the barrier for electrons subtracts, is unchecked, as are the density, the permittivity and the bonds.", "properties": {}}, "caveats": ["The potential feels no long-range field, and it sets where the ions near the interface end up, and so the interface's dipole. Melting eight pairs again in r²SCAN moved their mean barriers by up to 0.7 eV, and the standard errors leave that out.", "A stack has a gap if r²SCAN gives it over 0.3 eV at its one k-point. The others are averaged in, and the mean is unsound if they are the majority.", "By our own rule, a cell is partly crystallised if its cations' strongest Bragg peak is over half a perfect crystal's. Glassy ones have 0.15 to 0.4 of it, and some lie between.", "The hybrid's gaps of these glasses can miss those of real films by about 2 eV either way. Silica's is 9.9 eV against a measured 8.9 (Afanas'ev and Stesmans, 2000)."], "this_stack": {"electron_barrier_ev": null, "hole_barrier_ev": null, "r2scan_gap_at_one_k_point_ev": 0.122}, "mean_of_all_stacks": {"electron_barrier_ev": null, "hole_barrier_ev": null, "percent_with_a_gap": 0.0}, "partly_crystallised": false, "strongest_bragg_peak_of_the_cations": 0.181, "mean_atom_of_the_channel_faces": {"bonds_to_insulator_anions": 2.062, "bonds_to_insulator_cations": 0.125, "bonds_along_the_face": 0.0, "share_with_under_four_bonds": 0.0}, "largest_force_left_ev_angstrom": 1.075, "quench_ps": 15.6, "structure_from_learned_potential": {"lattice_angstrom": [[10.88, 0.0, 0.0], [0.0, 10.88, 0.0], [0.0, 0.0, 34.34]], "sites_fractional": [["Si", 0.033, 0.0361, 0.3977], ["Si", 0.2337, 0.2564, 0.3971], ["Si", 0.9836, 0.4903, 0.3871], ["Si", 0.2695, 0.7535, 0.4143], ["Si", 0.4632, 0.9867, 0.4034], ["Si", 0.7788, 0.2733, 0.3957], ["Si", 0.5313, 0.5209, 0.4012], ["Si", 0.7342, 0.7341, 0.3931], ["Si", 0.1273, 0.3784, 0.3522], ["Si", 0.3734, 0.1324, 0.3592], ["Si", 0.1328, 0.8792, 0.3588], ["Si", 0.3704, 0.6278, 0.3621], ["Si", 0.6261, 0.3755, 0.358], ["Si", 0.8838, 0.13, 0.3559], ["Si", 0.6174, 0.8857, 0.3608], ["Si", 0.8737, 0.6341, 0.3515], ["Si", 0.0025, 0.2508, 0.3148], ["Si", 0.2521, 0.0039, 0.3179], ["Si", 0.0072, 0.76, 0.3169], ["Si", 0.2563, 0.5069, 0.3172], ["Si", 0.5011, 0.2507, 0.3184], ["Si", 0.7497, 0.0019, 0.3192], ["Si", 0.498, 0.7521, 0.3197], ["Si", 0.7483, 0.4993, 0.316], ["Si", 0.125, 0.125, 0.2772], ["Si", 0.375, 0.375, 0.2772], ["Si", 0.125, 0.625, 0.2772], ["Si", 0.375, 0.875, 0.2772], ["Si", 0.625, 0.125, 0.2772], ["Si", 0.875, 0.375, 0.2772], ["Si", 0.625, 0.625, 0.2772], ["Si", 0.875, 0.875, 0.2772], ["Si", 0.0, 0.0, 0.2376], ["Si", 0.25, 0.25, 0.2376], ["Si", 0.0, 0.5, 0.2376], ["Si", 0.25, 0.75, 0.2376], ["Si", 0.5, 0.0, 0.2376], ["Si", 0.75, 0.25, 0.2376], ["Si", 0.5, 0.5, 0.2376], ["Si", 0.75, 0.75, 0.2376], ["Si", 0.125, 0.375, 0.198], ["Si", 0.375, 0.125, 0.198], ["Si", 0.125, 0.875, 0.198], ["Si", 0.375, 0.625, 0.198], ["Si", 0.625, 0.375, 0.198], ["Si", 0.875, 0.125, 0.198], ["Si", 0.625, 0.875, 0.198], ["Si", 0.875, 0.625, 0.198], ["Si", 0.0, 0.25, 0.1584], ["Si", 0.25, 0.0, 0.1584], ["Si", 0.0, 0.75, 0.1584], ["Si", 0.25, 0.5, 0.1584], ["Si", 0.5, 0.25, 0.1584], ["Si", 0.75, 0.0, 0.1584], ["Si", 0.5, 0.75, 0.1584], ["Si", 0.75, 0.5, 0.1584], ["Si", 0.125, 0.125, 0.1188], ["Si", 0.375, 0.375, 0.1188], ["Si", 0.125, 0.625, 0.1188], ["Si", 0.375, 0.875, 0.1188], ["Si", 0.625, 0.125, 0.1188], ["Si", 0.875, 0.375, 0.1188], ["Si", 0.625, 0.625, 0.1188], ["Si", 0.875, 0.875, 0.1188], ["Si", 0.0004, 0.0008, 0.0773], ["Si", 0.246, 0.2539, 0.0772], ["Si", 0.9962, 0.5022, 0.0771], ["Si", 0.2585, 0.7425, 0.0791], ["Si", 0.5032, 0.9978, 0.0794], ["Si", 0.7557, 0.2444, 0.0781], ["Si", 0.5024, 0.4946, 0.0783], ["Si", 0.7577, 0.7459, 0.078], ["Si", 0.1139, 0.3747, 0.036], ["Si", 0.3804, 0.1282, 0.0406], ["Si", 0.1348, 0.873, 0.042], ["Si", 0.3778, 0.612, 0.037], ["Si", 0.6329, 0.3726, 0.0394], ["Si", 0.8794, 0.125, 0.0342], ["Si", 0.6338, 0.8726, 0.0403], ["Si", 0.8793, 0.63, 0.0336], ["Si", 0.9745, 0.2726, 0.9894], ["Si", 0.2859, 0.9725, 0.0035], ["Si", 0.0376, 0.7457, 0.9966], ["Si", 0.2195, 0.5193, 0.996], ["Si", 0.5251, 0.2298, 0.9998], ["Si", 0.7293, 0.0143, 0.9968], ["Si", 0.5012, 0.7538, 0.0014], ["Si", 0.7663, 0.4771, 0.9956], ["N", 0.5342, 0.9688, 0.9032], ["N", 0.8947, 0.2278, 0.6755], ["Zn", 0.1365, 0.7422, 0.4966], ["Zn", 0.2453, 0.175, 0.8505], ["O", 0.298, 0.7639, 0.9013], ["O", 0.959, 0.0621, 0.7399], ["Zn", 0.1135, 0.982, 0.7361], ["O", 0.9447, 0.7558, 0.5013], ["Zn", 0.4234, 0.2215, 0.5374], ["O", 0.6086, 0.3409, 0.7394], ["O", 0.9929, 0.3123, 0.471], ["Zn", 0.1662, 0.4177, 0.7165], ["Zn", 0.3333, 0.9139, 0.5538], ["O", 0.1445, 0.0111, 0.6787], ["O", 0.7806, 0.7677, 0.8866], ["Zn", 0.5693, 0.0134, 0.7637], ["Zn", 0.7703, 0.2618, 0.6357], ["O", 0.7113, 0.0862, 0.7445], ["Zn", 0.9907, 0.1025, 0.6446], ["N", 0.5386, 0.7356, 0.9525], ["O", 0.2252, 0.9877, 0.8396], ["N", 0.7689, 0.2112, 0.8948], ["Zn", 0.1376, 0.3384, 0.9213], ["N", 0.4272, 0.7968, 0.8201], ["Zn", 0.2381, 0.876, 0.6543], ["Zn", 0.5542, 0.0562, 0.6096], ["Hf", 0.2242, 0.479, 0.5487], ["Zn", 0.9784, 0.8491, 0.6831], ["Zn", 0.2279, 0.1662, 0.681], ["Hf", 0.5573, 0.739, 0.7808], ["O", 0.1584, 0.5668, 0.5037], ["Zn", 0.7427, 0.8689, 0.6298], ["Hf", 0.6951, 0.5737, 0.611], ["Zn", 0.0691, 0.9286, 0.58], ["O", 0.242, 0.9412, 0.6007], ["O", 0.7984, 0.4989, 0.5002], ["Zn", 0.5743, 0.4713, 0.8447], ["Zn", 0.234, 0.6537, 0.7671], ["Zn", 0.8031, 0.6759, 0.7046], ["Zn", 0.8233, 0.5942, 0.8582], ["Zn", 0.8688, 0.5017, 0.7806], ["Zn", 0.6598, 0.0903, 0.9108], ["Zn", 0.9615, 0.8274, 0.4467], ["O", 0.1448, 0.4794, 0.8845], ["O", 0.7177, 0.7101, 0.6557], ["O", 0.2448, 0.0753, 0.759], ["Zn", 0.2576, 0.2513, 0.768], ["O", 0.937, 0.9146, 0.8105], ["O", 0.3316, 0.6588, 0.4475], ["O", 0.6136, 0.5753, 0.8004], ["N", 0.9803, 0.0048, 0.4439], ["O", 0.7601, 0.9613, 0.9535], ["O", 0.7558, 0.8815, 0.572], ["O", 0.468, 0.8467, 0.5247], ["Zn", 0.4179, 0.5802, 0.6981], ["Zn", 0.9379, 0.1649, 0.901], ["O", 0.6307, 0.6319, 0.4042], ["Zn", 0.8113, 0.8131, 0.8334], ["Zn", 0.2112, 0.5122, 0.4506], ["Zn", 0.3484, 0.3656, 0.6487], ["Zn", 0.1068, 0.7151, 0.5946], ["Hf", 0.9008, 0.1589, 0.4755], ["O", 0.1728, 0.8258, 0.7666], ["O", 0.1335, 0.7721, 0.434], ["O", 0.2899, 0.258, 0.8999], ["O", 0.552, 0.6774, 0.5922], ["N", 0.2661, 0.3349, 0.4401], ["O", 0.7977, 0.1503, 0.5231], ["N", 0.2269, 0.5832, 0.6015], ["O", 0.8327, 0.6257, 0.5774], ["Zn", 0.1676, 0.8671, 0.8773], ["Zn", 0.5007, 0.9345, 0.8505], ["O", 0.0847, 0.323, 0.7588], ["N", 0.2609, 0.0059, 0.9541], ["Zn", 0.9023, 0.4859, 0.5491], ["Zn", 0.8356, 0.9537, 0.764], ["Zn", 0.6074, 0.1626, 0.4626], ["Zn", 0.6753, 0.2595, 0.5474], ["Zn", 0.4985, 0.2488, 0.8239], ["Zn", 0.9303, 0.8284, 0.9124], ["N", 0.4884, 0.0462, 0.4479], ["Zn", 0.65, 0.5137, 0.7408], ["O", 0.9982, 0.8494, 0.9643], ["Zn", 0.3767, 0.6681, 0.8564], ["N", 0.4502, 0.5212, 0.8826], ["N", 0.3282, 0.2939, 0.8168], ["O", 0.0949, 0.7616, 0.6532], ["O", 0.0584, 0.1958, 0.8507], ["N", 0.7573, 0.2073, 0.4389], ["Zn", 0.0937, 0.3796, 0.6201], ["O", 0.6198, 0.67, 0.504], ["O", 0.5881, 0.9491, 0.651], ["Zn", 0.7308, 0.2944, 0.8464], ["O", 0.0722, 0.1366, 0.5098], ["Zn", 0.0833, 0.0276, 0.9478], ["O", 0.7305, 0.4688, 0.8775], ["Hf", 0.5214, 0.8203, 0.6899], ["N", 0.1313, 0.6358, 0.977], ["Zn", 0.0339, 0.0252, 0.8381], ["O", 0.6783, 0.5037, 0.9578], ["N", 0.4614, 0.8923, 0.7412], ["O", 0.2632, 0.4427, 0.9575], ["O", 0.2394, 0.5966, 0.8187], ["N", 0.5478, 0.2863, 0.5034], ["Zn", 0.0404, 0.2232, 0.5596], ["Zn", 0.1659, 0.6014, 0.6613], ["Zn", 0.9112, 0.7781, 0.5582], ["O", 0.2474, 0.5816, 0.7164], ["Zn", 0.3956, 0.633, 0.6125], ["O", 0.0135, 0.9844, 0.8955], ["Zn", 0.8269, 0.0515, 0.5709], ["O", 0.3598, 0.8761, 0.4135], ["N", 0.9264, 0.6347, 0.8142], ["Zn", 0.4219, 0.6944, 0.4969], ["Zn", 0.9942, 0.2847, 0.8088], ["Zn", 0.3948, 0.3991, 0.9204], ["Zn", 0.1172, 0.9903, 0.4829], ["Zn", 0.9787, 0.2322, 0.7259], ["O", 0.0623, 0.456, 0.6703], ["O", 0.8652, 0.9601, 0.6591], ["Zn", 0.0742, 0.5979, 0.8448], ["O", 0.902, 0.8051, 0.7316], ["O", 0.4723, 0.0601, 0.8091], ["N", 0.5536, 0.6618, 0.7235], ["Zn", 0.9981, 0.7641, 0.7806], ["Zn", 0.5582, 0.5816, 0.925], ["O", 0.2706, 0.307, 0.5315], ["O", 0.0586, 0.729, 0.8854], ["Zn", 0.6632, 0.8361, 0.9247], ["O", 0.5264, 0.4701, 0.4462], ["O", 0.1362, 0.1445, 0.4076], ["N", 0.2276, 0.2565, 0.6292], ["N", 0.8322, 0.335, 0.8009], ["Hf", 0.4026, 0.8706, 0.9344], ["O", 0.0414, 0.5368, 0.4285], ["O", 0.4256, 0.0868, 0.5728], ["Zn", 0.2695, 0.1182, 0.6012], ["O", 0.6557, 0.4393, 0.5644], ["O", 0.465, 0.2702, 0.958], ["O", 0.8034, 0.7617, 0.434], ["O", 0.3754, 0.7644, 0.6619], ["Zn", 0.1647, 0.2689, 0.4841], ["N", 0.0409, 0.2086, 0.9486], ["Zn", 0.7711, 0.3638, 0.9254], ["O", 0.6935, 0.8567, 0.7919], ["Zn", 0.8832, 0.4236, 0.6852], ["Hf", 0.5881, 0.4861, 0.5123], ["N", 0.3945, 0.8657, 0.9949], ["O", 0.8708, 0.3972, 0.4025], ["O", 0.4115, 0.5314, 0.5253], ["O", 0.6908, 0.1654, 0.5971], ["Zn", 0.4245, 0.329, 0.4629], ["N", 0.8256, 0.521, 0.7272], ["N", 0.8681, 0.3775, 0.9749], ["N", 0.0452, 0.3991, 0.5655], ["Zn", 0.7317, 0.2506, 0.7661], ["Zn", 0.4579, 0.3107, 0.7258], ["Hf", 0.3251, 0.9371, 0.7875], ["N", 0.9931, 0.0827, 0.5892], ["Zn", 0.1568, 0.6263, 0.9214], ["Zn", 0.7867, 0.6817, 0.4861], ["Zn", 0.9157, 0.4619, 0.4622], ["N", 0.2359, 0.8905, 0.5054], ["N", 0.3033, 0.2986, 0.709], ["O", 0.4545, 0.4976, 0.6498], ["Zn", 0.2826, 0.4361, 0.8462], ["O", 0.7643, 0.4342, 0.6405], ["Zn", 0.3868, 0.9483, 0.48], ["Zn", 0.6125, 0.7889, 0.5509], ["O", 0.625, 0.1223, 0.9867], ["Zn", 0.3402, 0.1531, 0.9403], ["Zn", 0.8087, 0.0792, 0.6973]]}, "structure_after_r2scan": {"lattice_angstrom": [[10.88, 0.0, 0.0], [0.0, 10.88, 0.0], [0.0, 0.0, 34.34]], "sites_fractional": [["Si", 0.0166, 0.0409, 0.3983], ["Si", 0.2252, 0.2521, 0.3984], ["Si", 0.9786, 0.4919, 0.3875], ["Si", 0.2906, 0.7375, 0.4097], ["Si", 0.4673, 0.9826, 0.4031], ["Si", 0.7737, 0.2732, 0.396], ["Si", 0.5294, 0.515, 0.4008], ["Si", 0.7291, 0.7281, 0.3926], ["Si", 0.1236, 0.3777, 0.3536], ["Si", 0.3685, 0.1281, 0.3611], ["Si", 0.1042, 0.878, 0.3643], ["Si", 0.3782, 0.6191, 0.3596], ["Si", 0.6217, 0.371, 0.3582], ["Si", 0.8762, 0.1335, 0.3555], ["Si", 0.619, 0.8841, 0.3609], ["Si", 0.8669, 0.6294, 0.351], ["Si", 0.001, 0.2507, 0.3148], ["Si", 0.2456, 0.9945, 0.3211], ["Si", 0.0011, 0.7545, 0.317], ["Si", 0.2529, 0.5026, 0.317], ["Si", 0.496, 0.2459, 0.3186], ["Si", 0.7486, 0.0007, 0.3185], ["Si", 0.5008, 0.7517, 0.3188], ["Si", 0.7437, 0.4942, 0.3157], ["Si", 0.125, 0.125, 0.2772], ["Si", 0.375, 0.375, 0.2772], ["Si", 0.125, 0.625, 0.2772], ["Si", 0.375, 0.875, 0.2772], ["Si", 0.625, 0.125, 0.2772], ["Si", 0.875, 0.375, 0.2772], ["Si", 0.625, 0.625, 0.2772], ["Si", 0.875, 0.875, 0.2772], ["Si", 0.0, 0.0, 0.2376], ["Si", 0.25, 0.25, 0.2376], ["Si", 0.0, 0.5, 0.2376], ["Si", 0.25, 0.75, 0.2376], ["Si", 0.5, 0.0, 0.2376], ["Si", 0.75, 0.25, 0.2376], ["Si", 0.5, 0.5, 0.2376], ["Si", 0.75, 0.75, 0.2376], ["Si", 0.125, 0.375, 0.198], ["Si", 0.375, 0.125, 0.198], ["Si", 0.125, 0.875, 0.198], ["Si", 0.375, 0.625, 0.198], ["Si", 0.625, 0.375, 0.198], ["Si", 0.875, 0.125, 0.198], ["Si", 0.625, 0.875, 0.198], ["Si", 0.875, 0.625, 0.198], ["Si", 0.0, 0.25, 0.1584], ["Si", 0.25, 0.0, 0.1584], ["Si", 0.0, 0.75, 0.1584], ["Si", 0.25, 0.5, 0.1584], ["Si", 0.5, 0.25, 0.1584], ["Si", 0.75, 0.0, 0.1584], ["Si", 0.5, 0.75, 0.1584], ["Si", 0.75, 0.5, 0.1584], ["Si", 0.125, 0.125, 0.1188], ["Si", 0.375, 0.375, 0.1188], ["Si", 0.125, 0.625, 0.1188], ["Si", 0.375, 0.875, 0.1188], ["Si", 0.625, 0.125, 0.1188], ["Si", 0.875, 0.375, 0.1188], ["Si", 0.625, 0.625, 0.1188], ["Si", 0.875, 0.875, 0.1188], ["Si", 0.9999, 0.001, 0.0776], ["Si", 0.2457, 0.2531, 0.0777], ["Si", 0.9973, 0.5, 0.0782], ["Si", 0.2558, 0.7437, 0.079], ["Si", 0.5014, 0.9984, 0.0791], ["Si", 0.7554, 0.2447, 0.0787], ["Si", 0.5, 0.4962, 0.0792], ["Si", 0.7555, 0.7473, 0.0789], ["Si", 0.1143, 0.3735, 0.0372], ["Si", 0.3744, 0.1267, 0.0403], ["Si", 0.129, 0.8715, 0.0417], ["Si", 0.3758, 0.6126, 0.0377], ["Si", 0.6259, 0.3703, 0.0416], ["Si", 0.8797, 0.1266, 0.035], ["Si", 0.6321, 0.8713, 0.0404], ["Si", 0.8746, 0.6238, 0.0372], ["Si", 0.9689, 0.2782, 0.9906], ["Si", 0.28, 0.971, 0.0032], ["Si", 0.0252, 0.7353, 0.9991], ["Si", 0.2197, 0.5172, 0.9972], ["Si", 0.5198, 0.231, 0.0006], ["Si", 0.728, 0.0173, 0.9984], ["Si", 0.4976, 0.7544, 0.0015], ["Si", 0.7563, 0.477, 0.9991], ["N", 0.5064, 0.9947, 0.9076], ["N", 0.8766, 0.2286, 0.6766], ["Zn", 0.1178, 0.7368, 0.5062], ["Zn", 0.2281, 0.1838, 0.8522], ["O", 0.2828, 0.7603, 0.9038], ["O", 0.9372, 0.0649, 0.741], ["Zn", 0.09, 0.981, 0.7391], ["O", 0.9316, 0.7529, 0.5014], ["Zn", 0.4113, 0.2161, 0.5373], ["O", 0.5837, 0.3492, 0.74], ["O", 0.9838, 0.3116, 0.4759], ["Zn", 0.1433, 0.4212, 0.7188], ["Zn", 0.3092, 0.9105, 0.5535], ["O", 0.1208, 0.006, 0.6809], ["O", 0.7669, 0.786, 0.8884], ["Zn", 0.5456, 0.022, 0.7658], ["Zn", 0.7534, 0.2568, 0.6359], ["O", 0.6882, 0.0908, 0.7452], ["Zn", 0.9719, 0.0992, 0.647], ["N", 0.533, 0.7363, 0.952], ["O", 0.2087, 0.9913, 0.8433], ["N", 0.7548, 0.225, 0.8973], ["Zn", 0.1408, 0.3434, 0.9236], ["N", 0.4149, 0.8081, 0.824], ["Zn", 0.2126, 0.8751, 0.6544], ["Zn", 0.5354, 0.0487, 0.6096], ["Hf", 0.2065, 0.4728, 0.551], ["Zn", 0.9578, 0.8458, 0.6836], ["Zn", 0.2045, 0.1611, 0.6834], ["Hf", 0.5381, 0.7481, 0.7824], ["O", 0.1418, 0.5618, 0.506], ["Zn", 0.7261, 0.8647, 0.6321], ["Hf", 0.6943, 0.5729, 0.6107], ["Zn", 0.0462, 0.9304, 0.5811], ["O", 0.2196, 0.9407, 0.6003], ["O", 0.7832, 0.4944, 0.4988], ["Zn", 0.5617, 0.4709, 0.8442], ["Zn", 0.2114, 0.6553, 0.7691], ["Zn", 0.7939, 0.6727, 0.7062], ["Zn", 0.8075, 0.6125, 0.86], ["Zn", 0.8525, 0.4993, 0.7833], ["Zn", 0.6478, 0.1024, 0.9156], ["Zn", 0.942, 0.8323, 0.4497], ["O", 0.1364, 0.4831, 0.8873], ["O", 0.7389, 0.6995, 0.653], ["O", 0.2181, 0.0775, 0.7627], ["Zn", 0.2341, 0.2543, 0.7702], ["O", 0.9174, 0.9226, 0.8126], ["O", 0.3027, 0.659, 0.45], ["O", 0.592, 0.5829, 0.8004], ["N", 0.9674, 0.0039, 0.4447], ["O", 0.7516, 0.9746, 0.9532], ["O", 0.7376, 0.8757, 0.5737], ["O", 0.448, 0.8373, 0.5282], ["Zn", 0.3972, 0.5883, 0.7004], ["Zn", 0.9244, 0.1807, 0.9023], ["O", 0.6254, 0.6285, 0.4058], ["Zn", 0.7812, 0.8436, 0.8374], ["Zn", 0.1941, 0.5049, 0.4522], ["Zn", 0.3176, 0.3621, 0.652], ["Zn", 0.0918, 0.7149, 0.5942], ["Hf", 0.8894, 0.1577, 0.4777], ["O", 0.1512, 0.8282, 0.7701], ["O", 0.1452, 0.7876, 0.4044], ["O", 0.2862, 0.2491, 0.9024], ["O", 0.5426, 0.6703, 0.5962], ["N", 0.2536, 0.3307, 0.442], ["O", 0.7828, 0.1447, 0.524], ["N", 0.2123, 0.5858, 0.6017], ["O", 0.8278, 0.62, 0.5746], ["Zn", 0.1537, 0.8667, 0.8801], ["Zn", 0.475, 0.9518, 0.8543], ["O", 0.0608, 0.3284, 0.7609], ["N", 0.2587, 0.0044, 0.954], ["Zn", 0.8888, 0.4755, 0.5466], ["Zn", 0.816, 0.9568, 0.7647], ["Zn", 0.6019, 0.1579, 0.4635], ["Zn", 0.6606, 0.2565, 0.5482], ["Zn", 0.4767, 0.2535, 0.8244], ["Zn", 0.921, 0.8362, 0.9155], ["N", 0.4888, 0.034, 0.4492], ["Zn", 0.6305, 0.5217, 0.7421], ["O", 0.9625, 0.8275, 0.9689], ["Zn", 0.3658, 0.6725, 0.858], ["N", 0.4347, 0.5198, 0.8822], ["N", 0.308, 0.3022, 0.8178], ["O", 0.0717, 0.7583, 0.6523], ["O", 0.0414, 0.2006, 0.8532], ["N", 0.7525, 0.2108, 0.4402], ["Zn", 0.0655, 0.3701, 0.6227], ["O", 0.605, 0.6666, 0.5057], ["O", 0.5689, 0.9432, 0.6518], ["Zn", 0.7007, 0.2845, 0.8469], ["O", 0.0639, 0.1261, 0.5113], ["Zn", 0.0995, 0.0607, 0.9423], ["O", 0.7027, 0.5054, 0.8848], ["Hf", 0.4894, 0.8304, 0.6931], ["N", 0.1266, 0.6317, 0.9802], ["Zn", 0.0194, 0.0283, 0.8411], ["O", 0.6637, 0.5053, 0.963], ["N", 0.4343, 0.8991, 0.7445], ["O", 0.266, 0.4409, 0.9594], ["O", 0.2243, 0.6044, 0.8209], ["N", 0.5356, 0.2817, 0.5037], ["Zn", 0.0263, 0.2171, 0.56], ["Zn", 0.1478, 0.5994, 0.6615], ["Zn", 0.8943, 0.7776, 0.5591], ["O", 0.2252, 0.5842, 0.7187], ["Zn", 0.3828, 0.6266, 0.6138], ["O", 0.0049, 0.9902, 0.8987], ["Zn", 0.8058, 0.0471, 0.5724], ["O", 0.3698, 0.8642, 0.4116], ["N", 0.9147, 0.6297, 0.8164], ["Zn", 0.4031, 0.6863, 0.4996], ["Zn", 0.9742, 0.2889, 0.8118], ["Zn", 0.3933, 0.3941, 0.921], ["Zn", 0.1088, 0.9852, 0.481], ["Zn", 0.9535, 0.2365, 0.7289], ["O", 0.0427, 0.4565, 0.6714], ["O", 0.8438, 0.9609, 0.6616], ["Zn", 0.0599, 0.5956, 0.8479], ["O", 0.8875, 0.8056, 0.7336], ["O", 0.4501, 0.0685, 0.811], ["N", 0.5392, 0.6733, 0.7229], ["Zn", 0.9748, 0.7659, 0.7848], ["Zn", 0.5639, 0.5841, 0.9212], ["O", 0.2566, 0.3005, 0.535], ["O", 0.0432, 0.7306, 0.888], ["Zn", 0.6591, 0.8405, 0.9302], ["O", 0.5137, 0.4687, 0.4461], ["O", 0.1262, 0.1417, 0.4094], ["N", 0.2018, 0.2488, 0.6315], ["N", 0.8099, 0.3332, 0.8036], ["Hf", 0.392, 0.8665, 0.9352], ["O", 0.0298, 0.5437, 0.4297], ["O", 0.4066, 0.082, 0.5733], ["Zn", 0.2519, 0.1183, 0.6012], ["O", 0.6469, 0.4354, 0.5639], ["O", 0.4728, 0.2668, 0.9567], ["O", 0.7961, 0.7538, 0.4344], ["O", 0.3485, 0.7667, 0.6644], ["Zn", 0.156, 0.2614, 0.4862], ["N", 0.0322, 0.2229, 0.9484], ["Zn", 0.7559, 0.3794, 0.9267], ["O", 0.6749, 0.8655, 0.7924], ["Zn", 0.8612, 0.4208, 0.6868], ["Hf", 0.5762, 0.4809, 0.5122], ["N", 0.3896, 0.8645, 0.9963], ["O", 0.8683, 0.3953, 0.4036], ["O", 0.3979, 0.5246, 0.5262], ["O", 0.6699, 0.1609, 0.5978], ["Zn", 0.4142, 0.3262, 0.4632], ["N", 0.8071, 0.5172, 0.7297], ["N", 0.8596, 0.3813, 0.9783], ["N", 0.0295, 0.3937, 0.5674], ["Zn", 0.7075, 0.2584, 0.7665], ["Zn", 0.4329, 0.3126, 0.7271], ["Hf", 0.3003, 0.9402, 0.7908], ["N", 0.9704, 0.0823, 0.5914], ["Zn", 0.1479, 0.6293, 0.9232], ["Zn", 0.7707, 0.6743, 0.4856], ["Zn", 0.8998, 0.4533, 0.4607], ["N", 0.2245, 0.8793, 0.5025], ["N", 0.2769, 0.2958, 0.7111], ["O", 0.4205, 0.4957, 0.6537], ["Zn", 0.2777, 0.446, 0.8485], ["O", 0.7451, 0.4296, 0.6412], ["Zn", 0.3833, 0.9362, 0.4801], ["Zn", 0.5953, 0.7813, 0.5529], ["O", 0.6228, 0.1245, 0.9909], ["Zn", 0.3747, 0.1289, 0.9315], ["Zn", 0.787, 0.0821, 0.6988]]}, "definitions": "The barrier for holes is the channel's valence edge less the insulator's, and that for electrons is the insulator's conduction edge less the channel's. By our own rule, the glass's valence edge passes over one filled level for every 20 anions, which in oxides usually puts it 0.2 to 0.7 eV under the highest, and with nitrogen can put it further. Its conduction edge passes over up to as many empty levels that are spread over fewer than ten atoms.", "notes_on_the_results": {"why_null": "Most of this design's stacks have no gap, so charge can cross their interfaces and pin the line-up. The mean barriers are left null, as are those of each stack with no gap."}, "run_times": ["r²SCAN and HSE06 on the channel's crystal in our DFT code (8 atoms): 26 s on 16 vCPUs (Intel Xeon).", "melt, quench and vibrations of the glass with PET-MAD, 6 runs (137 atoms): 4,224 to 4,928 s each on 4 vCPUs (AMD EPYC).", "r²SCAN relaxation of the glass in our DFT code, 6 runs (137 atoms): 368 to 1,154 s each on 16 vCPUs (AMD EPYC, Intel Xeon).", "levels of the glass in our DFT code, once with HSE06 and twice with dielectric-dependent PBE0, 6 runs (137 atoms): 830 to 1,463 s each on 16 vCPUs (AMD EPYC, Intel Xeon).", "melt and quench of the insulator on the channel with PET-MAD, 10 runs (260 atoms): 600 to 1,435 s each on 16 vCPUs (AMD EPYC, Intel Xeon).", "r²SCAN relaxation of the stack in our DFT code, 10 runs (260 atoms): 284 to 438 s each on 16 vCPUs (AMD EPYC, Intel Xeon)."]}